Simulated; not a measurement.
{"formula": "Mg3Ag2Ga3", "space_group": "Cmcm", "property": "plasma frequency and Fermi velocity", "method": {"name": "r²SCAN", "program": "The DFT code and BoltzTraP2 26.3.1", "known_error": "In our tests on 28 metals, its plasma frequencies missed the measured ones by 13% in the median and were mostly too high, most of all in the magnets Fe and FeSn, at 1.7 and 2.6 times the measured."}, "notes": ["BoltzTraP2 interpolated the bands from 6112 irreducible k-points. The sums over the Fermi surface are at 300 K, without spin–orbit coupling. The plasma frequency is Drude's, unscreened. All electrons are taken to have one mean free path λ, which isn't calculated. Correlations that make electrons heavier are left out."], "structure": {"cell": {"a": 4.357, "b": 10.018, "c": 13.858}, "sites": [["Mg", "4c", 0, 0.164, 0.25], ["Mg", "8f", 0, 0.4232, 0.1127], ["Ag", "8f", 0, 0.2838, 0.605], ["Ga", "4c", 0, 0.8832, 0.25], ["Ga", "8f", 0, 0.1073, 0.0464]], "relaxed_in": "r²SCAN", "starting_structure": "a calculated one from the Alexandria database"}, "values": {"plasma_frequency_eV": 5.44, "rms_fermi_velocity_1e5_m_per_s": 8.17, "resistivity_times_mean_free_path_1e-16_ohm_m2": 14.6, "lowest_plasma_frequency_eV": 5.02, "highest_plasma_frequency_eV": 6.08, "resistivity_times_mean_free_path_along_best_axis_1e-16_ohm_m2": 12.6, "resistivity_times_mean_free_path_along_worst_axis_1e-16_ohm_m2": 16.1}, "ground_state": {"method": "r²SCAN", "program": "dft", "energy_above_hull_meV_per_atom": 53, "magnetic_order": "none"}, "notes_on_the_results": {"notes": ["The plasma frequency is 6.08 eV along a, 5.15 along c and 5.02 along b, with a root mean square of 5.44. On their own k-mesh, these sums have 0.32 states per eV and atom at the Fermi level.", "The resistivity times λ is 12.6 × 10⁻¹⁶ Ω m² along a, 15.7 along b and 16.1 along c, with a harmonic mean of 14.6."]}, "run_times": {"this_property": ["r²SCAN single point with band energies, 18 runs (16 atoms, 160 k-points): from 16 s (bands at 60 k-points) to 90 s (bands at 1,019 k-points) on 16 vCPUs, summing to 15 min.", "BoltzTraP2, band interpolation and Boltzmann transport, 5 runs (16 atoms, 9 bands): from 8 s (60 irreducible k-points) to 44 s (2,316 irreducible k-points) on 4 vCPUs (Intel Xeon), summing to 1.7 min.", "BoltzTraP2, band interpolation and Boltzmann transport (16 atoms, 9 bands, 6,112 irreducible k-points): 2.0 min on 32 vCPUs (AMD EPYC).", "Together these used 5.3 vCPU-hours."]}}